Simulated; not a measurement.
{"formula": "MnP2O7", "space_group": "P-1", "property": "effective masses", "method": {"name": "r²SCAN+U without spin–orbit coupling or phonons, as the bare bands' conductivity masses, averaged over each edge's carriers at 300 K", "program": "The DFT code and BoltzTraP2 26.3.1"}, "notes": ["A carrier's mass is the harmonic mean over directions.", "The distance to the next band is the least at one k-point, among the states within 0.1 eV of the edge.", "The moments are held in their order, which a real crystal may have lost at 300 K. Another order, even of nearly the same energy, can halve or double a heavy mass.", "Values are capped at 50 mₑ. A heavier mass is only rough, and the interpolation's noise can make it far too light.", "These masses can depend strongly on the U, and with the same U two codes differed by a quarter in one of our tests. Real carriers in such a crystal may hop as small polarons, which are left out.", "The remaining notes are on the crystal's structure and ground state.", "In our tests on oxides, the gap in r²SCAN with a U missed measured ones by 0.5 eV on average, and was about as often too wide as too narrow.", "r²SCAN+U can choose the wrong magnetic order, or give one to a crystal that really has none."], "caution": "Some of these results are doubtful; see the notes after them.", "values": {"electron_mass_mₑ": 1.8, "electron_masses_by_direction_mₑ": {"at 8° from [1−11]": 0.71, "at 25° from a": 4.7, "at 15° from [111]": 21}, "electron_density_of_states_mass_mₑ": 2.9, "effective_density_of_conduction_states_at_300_K_per_cm3": 1.2e+20, "distance_to_the_next_conduction_band_of_its_spin_eV": 0.16, "hole_mass_mₑ": 6.5, "hole_masses_by_direction_mₑ": {"at 9° from [011]": 3.3, "at 13° from the normal to the bc plane": 6.9, "at 13° from [01−1]": "over 50"}, "hole_density_of_states_mass_mₑ": 6.2, "effective_density_of_valence_states_at_300_K_per_cm3": 3.8e+20, "distance_to_the_next_valence_band_of_its_spin_eV": 0.03}, "structure": {"cell": {"a": 4.684, "b": 6.744, "c": 7.778, "alpha": 91.31, "beta": 92.82, "gamma": 105.45}, "sites": [["Mn", "1a", 0, 0, 0], ["Mn", "1h", 0.5, 0.5, 0.5], ["P", "2i", 0.0229, 0.6378, 0.2616], ["P", "2i", 0.3886, 0.7544, 0.8109], ["O", "2i", 0.1231, 0.8289, 0.1579], ["O", "2i", 0.1452, 0.3331, 0.5816], ["O", "2i", 0.1929, 0.534, 0.864], ["O", "2i", 0.2045, 0.9081, 0.8236], ["O", "2i", 0.2954, 0.5626, 0.3047], ["O", "2i", 0.3448, 0.2093, 0.0618], ["O", "2i", 0.4548, 0.7344, 0.622]], "relaxed_in": "r²SCAN+U (U = 1.7 eV on Mn)", "starting_structure": "a calculated one from the Materials Project"}, "ground_state": {"method": "r²SCAN+U", "program": "dft", "energy_above_hull_meV_per_atom": 0, "magnetic_order": "antiferromagnetic"}, "notes_on_the_results": {"notes": ["Holes: 3.32 mₑ at 9° from [011], 6.86 at 13° from the normal to the bc plane and 83 at 13° from [01−1], with a harmonic mean of 6.53. Their density-of-states mass, with all bands and valleys, is 6.15 mₑ. At the edge's own wavevector, the next band of its spin lies 0.14 eV lower. Among the states within 0.1 eV of the edge, that vertical distance falls to about 0.03 eV.", "The magnetic cell is twice as large as the crystal's primitive cell. That folds the bands, so the next band can be the same one, brought from another wavevector."], "on_the_method": {"known_error": "We have no test on magnets or on bands as narrow as its holes', whose masses depend strongly on the functional and the U, and whose real carriers often hop as small polarons."}}, "run_times": {"this_property": ["r²SCAN+U single point with band energies, 5 runs (40 atoms, 96 k-points, spin-polarised): from 61 s (bands at 62 k-points) to 2.3 min (bands at 305 k-points) on 16 vCPUs (AMD EPYC), summing to 9.0 min.", "BoltzTraP2, band interpolation and Boltzmann transport (40 atoms, 20 bands, 592 irreducible k-points): 9 s on 4 vCPUs (Intel Xeon).", "Together these used 2.4 vCPU-hours."]}}